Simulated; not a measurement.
{"formula": "Y2O3", "space_group": "P-3m1", "property": "point defect", "of": {"defect": "La on Y's site"}, "method": {"name": "HSE06 supercell at one k-point, with the atoms held where r²SCAN left them after a search in PBEsol, and corrected for its size", "program": "VASP 6.6.1, with our DFT code for the band gap and the permittivities, and pydefect 0.10.1 for the correction", "known_error": "This sort of defect wasn't checked systematically, but donors' levels deeper than 0.1 eV were 0.3 eV from measured ones on average, and anion vacancies' 0.5 eV; it binds localised holes less deeply than our study in r²SCAN, by up to 2 eV in the widest gaps."}, "notes": ["Charges from +2 to −2 were calculated, in a supercell of 70 atoms whose images lie 9.7 Å apart. There, at one mean-value k-point, away from Γ, VASP relaxed 16 defect structures with PBEsol, and then, with r²SCAN, the best at each charge that the defect held. A relaxation stops, often at its first step in the second functional, once it is predicted to gain under 4 meV more in the first or 8 meV in the second, and that gain is counted. One that runs out of steps may have up to 50 meV left. The size correction (after Kumagai and Oba) uses a static permittivity of 18.7 to 19.1 by axis.", "VASP then ran HSE06 on five of the defect's structures and on the perfect cell, with the atoms held. Those are the states that were stable in r²SCAN or might become so, with any other spin that lay lowest in PBEsol but that neither of the two could hold, and the hybrid hasn't tested any other charge. The valence-band top is the perfect cell's highest level, moved by r²SCAN's step from its k-point to the true top, and the gap of 5.7 eV is HSE06's by our DFT code.", "An electron that might trap itself beside it wasn't sought. This La has its usual valence at a charge of 0, so at −2 the last electrons may be trapped on the host's atoms beside it. This La has no valence electron left to give once the defect's charge is 0, so at +2 the further holes are on the host's atoms. Only the nearest neighbours are listed, so longer bonds may be left out.", "The remaining notes are on the crystal's structure and ground state.", "The gap in r²SCAN is typically 20 to 30% too narrow, by our tests."], "caution": "Some of these results are doubtful; see the notes after them.", "values": {"host_band_gap_eV": 5.75, "stable_charges": [2, 1, 0, -1, -2], "transition_levels": [{"charges": "+2/+1", "above_valence_band_eV": 0.27, "below_conduction_band_eV": 5.47}, {"charges": "+1/0", "above_valence_band_eV": 0.31, "below_conduction_band_eV": 5.43}, {"charges": "0/-1", "above_valence_band_eV": 5.51, "below_conduction_band_eV": 0.24}, {"charges": "-1/-2", "above_valence_band_eV": 5.54, "below_conduction_band_eV": 0.2}]}, "structure": {"cell": {"a": 3.656, "c": 5.847}, "sites": [["Y", "2d", "1/3", "2/3", 0.2492], ["O", "1a", 0, 0, 0], ["O", "2d", "1/3", "2/3", 0.6467]], "relaxed_in": "r²SCAN", "starting_structure": "a calculated one from the Open Quantum Materials Database"}, "ground_state": {"method": "r²SCAN", "program": "our DFT code", "energy_above_hull_meV_per_atom": 55, "magnetic_order": "none"}, "notes_on_the_results": {"notes": ["As the Fermi level rises through the gap, the defect's charge goes from +2 to +1, then 0, then −1, then −2. (+2/+1) lies 0.27 eV above the valence-band top and 5.47 eV below the conduction-band bottom. (+1/0) lies 0.31 eV above the valence-band top and 5.43 eV below the conduction-band bottom. (0/−1) lies 5.51 eV above the valence-band top and 0.24 eV below the conduction-band bottom. (−1/−2) lies 5.54 eV above the valence-band top and 0.20 eV below the conduction-band bottom.", "Counting from the valence-band top, the study from r²SCAN's energies, in the same gap, has (+1/0) at 0.53 eV; (0/−1) at 5.48 eV; (−1/−2) at 5.52 eV. That study's energy at a charge of +1 isn't plain r²SCAN's, whose self-interaction tends to spread a carrier. The trapped hole's energy is taken from its orbital, as calculated in the same structure without that carrier.", "At a charge of 0, it has 7 O at 2.31 to 2.61 Å, where Y had 7 O at 2.20 to 2.56 Å. At a charge of −1, with one unpaired electron and 68% of the atoms' spin on one La and five Y, it has 7 O at 2.31 to 2.69 Å, where Y had 7 O at 2.20 to 2.56 Å. At a charge of +1, with one unpaired electron and 83% of the atoms' spin on two O, it has 8 O at 2.29 to 2.75 Å, where Y had 7 O at 2.20 to 2.56 Å, and one O atom has moved 0.8 Å towards the defect's site. At a charge of −2, it has 7 O at 2.32 to 2.72 Å, where Y had 7 O at 2.20 to 2.56 Å. At a charge of +2, it has 7 O at 2.32 to 2.55 Å, where Y had 7 O at 2.20 to 2.56 Å, and lies 0.5 Å off the site, and two O have formed a bond of 1.54 Å.", "At a charge of +2, HSE06 leaves a force of 1.1 eV/Å, net of any in the perfect cell, on an atom, so that state might gain up to some tenths of an eV by relaxing. With self-interaction taken out, the study in r²SCAN traps a hole 0.53 eV from the valence-band top, at a charge of +1. Methods can differ by half an eV or more on such a carrier, even on one structure.", "Where La has a partly filled d or f shell, its levels are less sure, since its structures and spins come from semilocal functionals, and a hybrid too can misplace such a shell. That near the valence-band top, and at so high a charge, (+2/+1) may not lie in the gap at all, given the error of the correction for the cell's size. That near the conduction-band bottom, and at so high a charge, (−1/−2) may not lie in the gap at all, given the error of the correction for the cell's size.", "The charges +1 and −1 are stable by 0.02 eV at most, which is within this method's error, so they may not all be stable. In the study in r²SCAN, the last hole at a charge of +2 is bound hardly more deeply, if at all, than one that traps itself in the perfect crystal, which gains 0.33 eV with its self-interaction avoided. So it may belong or pass to the host, and that charge may not be stable. HSE06 often makes so wide a gap too narrow, by a few tenths of an eV or, in the widest, by over 2 eV, so levels may lie further from one edge or both than is given, and one just inside the true gap may be missed.", "The remaining notes are on the crystal's structure and ground state.", "The crystal lies 55 meV per atom above another structure of this formula, a measured one (COD 1513300) in space group Ia-3."]}, "run_times": {"this_property": ["Our DFT code, r²SCAN single point (5 atoms, 196 k-points): 2 s on 4 vCPUs (AMD EPYC 9R45).", "Our DFT code, HSE06 single point with band energies (5 atoms, 100 k-points, bands at 2 k-points): 12 s on 16 vCPUs (AMD EPYC).", "Our DFT code, r²SCAN single point with band energies (5 atoms, 320 k-points, bands at 4 k-points): 6 s on 4 vCPUs (AMD EPYC).", "Our DFT code, r²SCAN DFPT Γ-point phonons, permittivity and Born charges with their ground state (5 atoms, 196 k-points, further k-points of its own for the field's response): 24 s on 4 vCPUs (Intel Xeon Platinum 8175M).", "pydefect, finite-size charge corrections, 26 runs: 2 to 5 s each on 4 vCPUs, summing to 73 s.", "Its runs, timed or not, include those on the perfect crystal, and the semilocal search for the defect's structures."]}}